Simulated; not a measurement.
{"material": "HfO2 with Al on 9.38% of the cation sites and V on 9.38% of the cation sites, stress-free", "wanted": "its permittivity, stiffness and piezoelectric constants", "series": ["Fluorite oxides with 3 Al on cation sites and 3 V on cation sites, in a cell of 32 formula units, stress-free: the host changes", "HfO2 with n Al on cation sites and n V on cation sites, in a cell of 32 formula units, stress-free: the number n changes", "HfO2 with 3 X on cation sites and 3 V on cation sites, in a cell of 32 formula units, stress-free: the element X changes"], "method": "Plane-wave PAW DFT in our DFT code, at 0 K, in a neutral periodic cell of 32 formula units, Hf26Al3V3O64, with a smooth cutoff centred at 570 eV (510 in HSE06). Structures were searched with the learned potential PET-MAD, and relaxed on the forces of r²SCAN+rVV10. The cations are in one fixed quasi-random arrangement. The search for the tetragonal phase leans against forms in which Hf and Zr lose their eighth bond, so such a form can lie lower. The cell's edges are relaxed and its angles held, but for the monoclinic one. Values in r²SCAN, PBEsol, LDA and HSE06 are each relaxed again in that functional, on its own lattice. Gaps are between the last filled and the first empty level on four k-points that include Γ, after a search for lower electronic states. Optical permittivities and Born charges are by perturbation theory, on k-points that our DFT code refines. The ions' harmonic response, the stiffness and the Berry phases are by finite differences on the k-point (¼, ¼, ¼), and in HSE06 on those four points.", "definitions": "Permittivities are relative and at fixed strain, stiffnesses are at fixed field, and piezoelectric constants are the proper ones. All are those of one domain, with no part from moving walls, hopping defects or a change of phase. Axes 1, 2 and 3 are x, y and z, which lie along or near each cell's a, b and c. In the polar phase a is the long axis, and c points along the polarisation as counted from the fluorite structure. The tetragonal phase has a cell like the fluorite's, and its fourfold axis is that of its largest shift, which is usually a. d33f is along c, with the plane across it clamped. A mean is a third of the trace. The effective polar frequency is that at which one vibration with all the Born charges' strength would give the ions' part of the permittivity. The shifts are means along axis 3, for a field or a strain along it, and linearity is tested only there. Coordinations are Hoppe's effective ones.", "known_errors": ["Mean errors of r²SCAN+rVV10 against measurements at room temperature, with marks that were set beforehand: monoclinic and polar fluorites' static permittivity, 17% on 4 values (mark 25%); bulk yttria-stabilised zirconia's static permittivity, 21% on 4 values (mark 20%) and 44% on 1 change with doping, which misses; doped tetragonal and cubic films' static permittivity, 41% on 6 values (mark 25%), which misses; yttria-stabilised zirconia's optical permittivity, 9% on 1 value (mark 10%).", "For HfO2 and its alloys alone, the sizes were off by these amounts: static permittivity −31 to +145% (8 values).", "For ZrO2 and its alloys alone, the sizes were off by these amounts: static permittivity −11 to +27% (6 values); optical permittivity +9% (1 value).", "Laboratories differ by up to about half on these permittivities. Stiffnesses, piezoelectric constants, strained films and uncompensated vacancies weren't checked against measurements.", "Against denser k-meshes, in one or two doped cells, the semilocal permittivities, stiffnesses and e33 moved by 0.2% at most, and the shears' e by under 2%, but the one k-point splits tetragonal HfO2's two equal principal values by up to 6%.", "In 16 polar cells VASP, along our DFT code's patterns of shifts, differed on average by 2.9% in the ions' part of ε33, 3.7% in e33 and 0.6% in C33.", "In 3 doped hafnias, the standard deviation between two or three quasi-random arrangements was 0 to 2% in the monoclinic phase's mean static permittivity, 1 to 5% in the polar one's, 18 to 39% in the tetragonal one's and 7 to 43% in e33.", "In 5 doped zirconias, the standard deviation between two or three quasi-random arrangements was 0 to 1% in the monoclinic phase's mean static permittivity, 1 to 10% in the polar one's, 2 to 7% in the tetragonal one's and 3 to 32% in e33."], "doubts": ["Some of these results are doubtful; see the notes after them."], "phases": {"polar orthorhombic (Pca2₁)": {"mean_static_permittivity": {"r²SCAN+rVV10": 35.9, "PBEsol": 38.4, "LDA": 31.2}, "static_permittivity_11_22_33": {"r²SCAN+rVV10": [38.3, 29.3, 40.2], "PBEsol": [44.0, 29.7, 41.5], "LDA": [29.1, 30.1, 34.6]}, "mean_optical_permittivity": {"r²SCAN+rVV10": 4.95, "PBEsol": 5.41, "LDA": 5.53}, "e33_C_per_m2": {"r²SCAN+rVV10": -1.44, "PBEsol": -0.11, "LDA": -1.5}, "e31_C_per_m2": {"r²SCAN+rVV10": -4.43, "PBEsol": -2.92, "LDA": -1.8}, "e32_C_per_m2": {"r²SCAN+rVV10": -2.79, "PBEsol": -1.89, "LDA": -2.19}, "e15_C_per_m2": {"r²SCAN+rVV10": -1.4, "PBEsol": -1.14, "LDA": -0.37}, "e24_C_per_m2": {"r²SCAN+rVV10": 0.72, "PBEsol": 0.57, "LDA": 0.71}, "d33_pm_per_V": {"r²SCAN+rVV10": 1.7, "PBEsol": 4.6, "LDA": -2.6}, "d31_pm_per_V": {"r²SCAN+rVV10": -19.9, "PBEsol": -11.2, "LDA": -1.5}, "d32_pm_per_V": {"r²SCAN+rVV10": -4.9, "PBEsol": -3.0, "LDA": -5.5}, "d15_pm_per_V": {"r²SCAN+rVV10": -33.9, "PBEsol": -34.9, "LDA": -9.9}, "d24_pm_per_V": {"r²SCAN+rVV10": 10.2, "PBEsol": 7.5, "LDA": 7.0}, "d33f_pm_per_V": {"r²SCAN+rVV10": -3.38, "PBEsol": 0.65, "LDA": -4.58}, "C11_C22_C33_GPa": {"r²SCAN+rVV10": [211, 338, 367], "PBEsol": [249, 334, 334], "LDA": [324, 368, 371]}, "C23_C13_C12_GPa": {"r²SCAN+rVV10": [128, 66, 76], "PBEsol": [123, 76, 97], "LDA": [130, 104, 138]}, "C44_C55_C66_GPa": {"r²SCAN+rVV10": [75, 40, 83], "PBEsol": [65, 45, 74], "LDA": [76, 44, 96]}, "Hill_bulk_and_shear_moduli_GPa": {"r²SCAN+rVV10": [152, 76], "PBEsol": [159, 71], "LDA": [200, 81]}, "gap_eV": {"r²SCAN+rVV10": 1.97, "PBEsol": 1.75, "LDA": 1.63}, "lattice_constants_A": {"r²SCAN+rVV10": [5.264, 4.954, 5.01], "PBEsol": [5.251, 4.954, 5.012], "LDA": [5.183, 4.91, 4.957]}, "no_value": {"r²SCAN": "It relaxed to a structure nearer to the Pbcn phase. It ended 0.14 Å rms from the pure Pbcn phase, with 0 atoms over 0.7 Å from its sites, and 0% of the way to the monoclinic phase.", "HSE06": "It relaxed to a structure nearer to the Pbcn phase. It ended 0.14 Å rms from the pure Pbcn phase, with 0 atoms over 0.7 Å from its sites, and 0% of the way to the monoclinic phase."}, "what_explains_them_in_r²SCAN+rVV10": {"volume_per_cation_site_A3": 32.66, "density_g_per_cm3": 9.371, "by_element": {"Al": {"coordination": 5.0, "bond_A": 1.914, "bader_charge_e": 2.59, "mean_born_charge_e": 3.37, "shift_against_O_pm_per_MV_per_cm": 0.53, "shift_against_O_pm_per_percent_of_strain": -0.97}, "Hf": {"coordination": 6.3, "bond_A": 2.11, "bader_charge_e": 2.73, "mean_born_charge_e": 5.26, "shift_against_O_pm_per_MV_per_cm": 1.97, "shift_against_O_pm_per_percent_of_strain": -0.98}, "V": {"coordination": 4.5, "bond_A": 1.813, "bader_charge_e": 2.36, "mean_born_charge_e": 5.48, "shift_against_O_pm_per_MV_per_cm": 4.73, "shift_against_O_pm_per_percent_of_strain": -1.24}, "O": {"coordination": 2.9, "bond_A": 2.044, "bader_charge_e": -1.34, "mean_born_charge_e": -2.55}}, "largest_shear_stress_that_the_held_shape_leaves_GPa": 1.2, "anions'_mean_polar_shift_A": 0.188, "effective_polar_frequency_per_cm": 235, "ions'_part_of_the_permittivity_33": {"linear": 35.2, "between fields of ±1 MV/cm": 57.5}, "with_the_ions_clamped": {"e33_C_per_m2": 0.49, "C33_GPa": 460}, "ions'_part_of_e33_C_per_m2": {"linear": -1.93, "between strains of ±0.5%": -1.94}}}, "tetragonal (P4₂/nmc)": {"mean_static_permittivity": {"r²SCAN+rVV10": 28.2, "r²SCAN": 26.7, "PBEsol": 28.0, "LDA": 27.9, "HSE06": 25.4}, "static_permittivity's_principal_values": {"r²SCAN+rVV10": [17.7, 25.9, 41.0], "r²SCAN": [17.6, 25.5, 36.9], "PBEsol": [18.8, 26.1, 39.2], "LDA": [18.7, 26.8, 38.1], "HSE06": [17.3, 24.7, 34.0]}, "mean_optical_permittivity": {"r²SCAN+rVV10": 4.83, "r²SCAN": 4.78, "PBEsol": 5.25, "LDA": 5.32, "HSE06": 4.43}, "Hill_bulk_and_shear_moduli_GPa": {"r²SCAN+rVV10": [146, 61]}, "gap_eV": {"r²SCAN+rVV10": 2.38, "r²SCAN": 2.35, "PBEsol": 2.04, "LDA": 2.06, "HSE06": 3.71}, "lattice_constants_A": {"r²SCAN+rVV10": [5.243, 4.996, 5.021], "r²SCAN": [5.277, 5.006, 5.04], "PBEsol": [5.238, 4.999, 5.024], "LDA": [5.165, 4.961, 4.974], "HSE06": [5.279, 5.008, 5.042]}, "share_of_Hf_and_Zr_with_eight_bonds_of_those_that_vacancies_allow": {"r²SCAN+rVV10": 0.31, "r²SCAN": 0.23, "PBEsol": 0.27, "LDA": 0.38, "HSE06": 0.23}, "what_explains_them_in_r²SCAN+rVV10": {"volume_per_cation_site_A3": 32.88, "density_g_per_cm3": 9.31, "by_element": {"Al": {"coordination": 4.0, "bond_A": 1.812, "bader_charge_e": 2.59, "mean_born_charge_e": 3.22, "shift_against_O_pm_per_MV_per_cm": 1.3}, "Hf": {"coordination": 6.3, "bond_A": 2.113, "bader_charge_e": 2.73, "mean_born_charge_e": 5.22, "shift_against_O_pm_per_MV_per_cm": 1.41}, "V": {"coordination": 4.6, "bond_A": 1.796, "bader_charge_e": 2.36, "mean_born_charge_e": 5.34, "shift_against_O_pm_per_MV_per_cm": 0.89}, "O": {"coordination": 2.8, "bond_A": 2.028, "bader_charge_e": -1.34, "mean_born_charge_e": -2.52}}, "largest_shear_stress_that_the_held_shape_leaves_GPa": 0.6, "anions'_mean_tetragonal_shift_along_a_b_c_A": [0.39, 0.06, 0.02], "effective_polar_frequency_per_cm": 266, "ions'_part_of_the_permittivity_33": {"linear": 32.6, "between fields of ±1 MV/cm": 32.2}}}, "monoclinic (P2₁/c)": {"mean_static_permittivity": {"r²SCAN+rVV10": 19.9, "r²SCAN": 20.1, "PBEsol": 20.9, "LDA": 20.6, "HSE06": 19.5}, "static_permittivity's_principal_values": {"r²SCAN+rVV10": [15.5, 21.1, 23.1], "r²SCAN": [15.8, 21.3, 23.4], "PBEsol": [16.4, 22.2, 24.2], "LDA": [15.8, 21.9, 24.1], "HSE06": [15.4, 20.5, 22.7]}, "mean_optical_permittivity": {"r²SCAN+rVV10": 4.78, "r²SCAN": 4.74, "PBEsol": 5.21, "LDA": 5.29, "HSE06": 4.37}, "Hill_bulk_and_shear_moduli_GPa": {"r²SCAN+rVV10": [203, 88]}, "gap_eV": {"r²SCAN+rVV10": 2.23, "r²SCAN": 2.26, "PBEsol": 1.93, "LDA": 1.85, "HSE06": 3.62}, "lattice_constants_A": {"r²SCAN+rVV10": [5.318, 5.057, 5.045], "r²SCAN": [5.337, 5.072, 5.056], "PBEsol": [5.307, 5.056, 5.061], "LDA": [5.246, 5.008, 5.026], "HSE06": [5.339, 5.078, 5.058]}, "what_explains_them_in_r²SCAN+rVV10": {"angles_deg": [90.0, 90.0, 98.1], "volume_per_cation_site_A3": 33.58, "density_g_per_cm3": 9.114, "by_element": {"Al": {"coordination": 5.1, "bond_A": 1.893, "bader_charge_e": 2.59, "mean_born_charge_e": 3.28, "shift_against_O_pm_per_MV_per_cm": 0.6}, "Hf": {"coordination": 6.4, "bond_A": 2.108, "bader_charge_e": 2.72, "mean_born_charge_e": 5.21, "shift_against_O_pm_per_MV_per_cm": 0.61}, "V": {"coordination": 4.5, "bond_A": 1.806, "bader_charge_e": 2.36, "mean_born_charge_e": 5.37, "shift_against_O_pm_per_MV_per_cm": 0.61}, "O": {"coordination": 2.9, "bond_A": 2.039, "bader_charge_e": -1.34, "mean_born_charge_e": -2.52}}, "largest_shear_stress_that_the_held_shape_leaves_GPa": 1.6, "effective_polar_frequency_per_cm": 332, "ions'_part_of_the_permittivity_33": {"linear": 16.2, "between fields of ±1 MV/cm": 16.2}}}}, "changes": {"from": "HfO2, stress-free", "the polar phase's mean static permittivity": {"r²SCAN+rVV10": 15.0, "PBEsol": 16.1, "LDA": 10.1, "methods_agree_on_the_sign": "yes"}, "the polar phase's e33, in C/m²": {"r²SCAN+rVV10": -0.04, "PBEsol": 1.23, "LDA": -0.03, "methods_agree_on_the_sign": "no"}, "the polar phase's d33 with its plane clamped, in pm/V": {"r²SCAN+rVV10": 0.04, "PBEsol": 4.07, "LDA": -0.94, "methods_agree_on_the_sign": "no"}, "the tetragonal phase's mean static permittivity": {"r²SCAN+rVV10": -51.4, "r²SCAN": -95.4, "PBEsol": -57.4, "LDA": -28.3, "HSE06": -55.9, "methods_agree_on_the_sign": "yes"}, "the monoclinic phase's mean static permittivity": {"r²SCAN+rVV10": 2.6, "r²SCAN": 2.5, "PBEsol": 2.7, "LDA": 3.1, "HSE06": 2.5, "methods_agree_on_the_sign": "yes"}}, "r²SCAN+rVV10_structure_of_the_polar_phase": {"cell_A": [[10.527, 0.0, 0.0], [0.0, 9.909, 0.0], [0.0, 0.0, 10.02]], "fractional_positions": {"Al": "0.9712 0.0038 0.9995; 0.5106 0.7422 0.7205; 0.4795 0.5014 0.4870", "Hf": "0.9846 0.9968 0.5041; 0.0073 0.7618 0.7554; 0.0127 0.7623 0.2512; 0.9767 0.4881 0.0066; 0.9945 0.4984 0.5020; 0.0126 0.2476 0.7544; 0.0196 0.2546 0.2553; 0.7626 0.9880 0.7494; 0.7705 0.9924 0.2438; 0.7281 0.7488 0.9989; 0.7300 0.7548 0.4992; 0.7612 0.4878 0.2634; 0.7315 0.2612 0.0036; 0.7382 0.2721 0.5095; 0.4816 0.9699 0.9836; 0.4888 0.9907 0.5097; 0.5157 0.7594 0.2524; 0.4732 0.4908 0.0039; 0.5141 0.2563 0.7494; 0.2633 0.9922 0.7536; 0.2635 0.9996 0.2437; 0.2281 0.7553 0.0099; 0.2338 0.7652 0.5007; 0.2692 0.4886 0.2609; 0.2258 0.2545 0.0023; 0.2479 0.2704 0.5133", "V": "0.7855 0.4972 0.7429; 0.5286 0.2319 0.2302; 0.2898 0.5156 0.7401", "O": "0.8432 0.8387 0.8631; 0.8865 0.8563 0.6215; 0.8624 0.8564 0.3727; 0.8953 0.8688 0.1169; 0.9401 0.5829 0.8209; 0.8193 0.5926 0.5888; 0.9288 0.5935 0.3326; 0.8131 0.5902 0.0831; 0.8400 0.3656 0.8714; 0.9059 0.3649 0.6269; 0.8704 0.3545 0.3798; 0.8829 0.3512 0.1296; 0.9283 0.0842 0.8366; 0.8252 0.1017 0.5872; 0.9258 0.0942 0.3311; 0.8180 0.0946 0.0735; 0.5881 0.8409 0.8601; 0.6348 0.8910 0.6207; 0.6143 0.9060 0.3699; 0.6382 0.8939 0.1134; 0.6961 0.6017 0.8325; 0.5656 0.6490 0.5724; 0.6841 0.6671 0.3198; 0.5652 0.6504 0.0790; 0.5799 0.3571 0.9063; 0.6745 0.3800 0.6751; 0.6253 0.4194 0.4161; 0.6308 0.3837 0.1469; 0.6700 0.1317 0.8462; 0.5792 0.1596 0.5756; 0.6769 0.1769 0.3139; 0.5606 0.1453 0.0895; 0.3395 0.8622 0.8841; 0.3915 0.8502 0.6340; 0.3643 0.8762 0.3789; 0.3894 0.8515 0.1259; 0.4374 0.6015 0.8154; 0.3196 0.5957 0.5836; 0.4298 0.6038 0.3372; 0.3140 0.5873 0.0820; 0.3347 0.3810 0.8706; 0.4160 0.3808 0.6278; 0.3681 0.3741 0.3922; 0.3917 0.3438 0.1354; 0.4291 0.0914 0.8246; 0.3300 0.0980 0.5803; 0.4400 0.1184 0.3201; 0.3207 0.0862 0.0678; 0.0897 0.8838 0.8966; 0.1352 0.8949 0.6345; 0.1118 0.8957 0.3837; 0.1481 0.8764 0.1444; 0.1908 0.6324 0.8179; 0.0705 0.6644 0.5775; 0.1794 0.6558 0.3327; 0.0637 0.6519 0.0766; 0.0821 0.3616 0.9000; 0.1653 0.4004 0.6543; 0.1197 0.3927 0.3900; 0.1361 0.3878 0.1375; 0.1802 0.1532 0.8266; 0.0775 0.1613 0.5761; 0.1887 0.1625 0.3317; 0.0689 0.1344 0.0859"}}, "notes_on_the_results": {"doubts": ["The polar phase's ions don't respond linearly to fields of ±1 MV/cm in r²SCAN+rVV10, so its linear values may hold only for much smaller ones.", "The methods disagree widely on the polar phase's e33, in C/m²: from -1.5 to -0.11.", "In every method the tetragonal cell has distorted with the cell's own period, and only 23 to 38% of the Hf and Zr that could have eight bonds keep them. That can halve its permittivity."]}, "run_times": ["one phase's search with PET-MAD, and its r²SCAN+rVV10 relaxations in our DFT code, 6 runs (96 atoms): 245 to 850 s each on 8 vCPUs (AMD EPYC, Intel Xeon).", "r²SCAN+rVV10 relaxations and responses to fields and strains, for 3 phases, in our DFT code (96 atoms): 4,014 s on 16 vCPUs (AMD EPYC).", "the phases relaxed again in r²SCAN, in our DFT code, with steps from PET-MAD (96 atoms): 507 s on 8 vCPUs (Intel Xeon).", "r²SCAN relaxations and responses to fields and strains, for 2 phases, in our DFT code (96 atoms): 1,053 s on 16 vCPUs (AMD EPYC).", "the phases relaxed again in PBEsol, in our DFT code, with steps from PET-MAD (96 atoms): 440 s on 8 vCPUs (Intel Xeon).", "PBEsol relaxations and responses to fields and strains, for 3 phases, in our DFT code (96 atoms): 1,660 s on 16 vCPUs (Intel Xeon).", "the phases relaxed again in LDA, in our DFT code, with steps from PET-MAD (96 atoms): 321 s on 8 vCPUs (Intel Xeon).", "LDA relaxations and responses to fields and strains, for 3 phases, in our DFT code (96 atoms): 1,614 s on 16 vCPUs (Intel Xeon).", "HSE06 relaxations and responses to fields and strains, for 3 phases, in our DFT code (96 atoms): 532 s on one H100."]}